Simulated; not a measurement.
{"property": "capture of carriers at a defect's level", "host": "wurtzite AlN", "formula": "AlN", "space_group": "P6_3mc", "defect": "Ge on a site of Al next to Sc on a site of Al", "symbol": "Ge_Al–Sc_Al", "level": "(+1/0)", "series": ["Capture at the levels of Ge_Al–Sc_Al in wurtzite AlN", "Capture at the (+1/0) level of Ge_Al in wurtzite AlN, alone and with a neighbouring defect", "Capture at the (+1/0) level of Sc_Al in wurtzite AlN, alone and with a neighbouring defect"], "method": "Every value is calculated by DFT, and not measured, in our plane-wave PAW DFT code. Each is under its method's name: the screened hybrid HSE06; DD-r²SCAN, which is r²SCAN with a share of 1/ε∞ = 0.236 of unscreened exact exchange; the middle-range hybrid HISS; or plain r²SCAN, whose gap is too narrow. The cell has 160 sites, on r²SCAN's lattice, with one mean-value k-point and smooth cutoffs centred on 480 eV (HSE06 and HISS) and 510 eV (DD-r²SCAN and r²SCAN). Each charge's start came from a search of many sites, shapes and spins in r²SCAN and HSE06, on an earlier build. HSE06 relaxed those starts. To find two states that a downhill path joins, one charge's structure is then given the other charge and relaxed. Each method relaxed both states at those spins, and followed each along the line through the minima, with closed shells kept unpolarised. Lower electronic states were searched for at both minima's structures, and not at the other points. The points take a looser SCF tolerance than the default, which moved a test's energy by under 0.2 meV. Where the carrier leaves its orbital on the defect, the difference of the two curves is extended as a straight line. Levels have Kumagai and Oba's correction (Phys. Rev. B 89, 195205), and count from that method's own band edges. The ions beyond the cell are added, as a second vibration that a point charge displaces, to the relaxation energies, Huang–Rhys factors, light, barriers and cross-sections. Cross-sections follow Alkauskas, Yan and Van de Walle (Phys. Rev. B 90, 075202), on each method's anharmonic curves. All take HSE06's electron–phonon coupling with the bands within 26 meV of the edge, uncorrected for the cell's charge, and a point charge's Sommerfeld factor at HSE06's harmonic mean mass. That analysis is by our own code. There is no spin–orbit coupling, dispersion term, vibrational entropy or narrowing of the gap by vibrations.", "lab_check": {"result": "This kind missed most of the marks that were set before it was compared with measurements. Only its levels passed. The figures are HSE06's, mostly for Si, Ge and GaN, and no gate oxide or silicon nitride was checked.", "levels": "Passed in HSE06 and DD-r²SCAN, and missed in the other two. 55 of 57 were found, and missed by 0.13 eV on average (10% of the gap), and by up to 0.67. DD-r²SCAN's missed by 0.13, HISS's by 0.18 and r²SCAN's by 0.28. Differences within a host missed by 0.14 eV, which is 90% of their mean size, though those over 0.2 eV had the right sign in 93% of pairs. The only three in oxides (Ga₂O₃ and ZnO) were all about 0.4 eV too shallow (34 to 71% of their depth). HSE06's gaps of GaN and AlN are 8% too narrow, and the other hybrids' 5 to 16% too wide. Oxides' gaps may be further off.", "relaxation_energies": "Missed. 20 were too large by 0.17 eV on average (53% of the measured mean), as an offset and not a factor, and the other hybrids' were larger still. In GaN about 0.07 eV of that comes from how the measured ones are defined. Changes within a host were good to 28%, and those over 0.1 eV had the right sign in 96% of pairs. Ten phonon energies were 37% too low, largely as they leave out the ions beyond the cell.", "light": "Missed. All 16 energies were too low, by 0.45 eV on average (17%; DD-r²SCAN's missed by 12% and HISS's by 11%) and by up to 1.3 in ZnO, though changes over 0.2 eV within a host all had the right sign. Ten widths in GaN were within 11% on average, but their order was unreliable.", "cross_sections": "Missed badly. 30 of 44 got a value. The 16 that release under three times their relaxation energy were off by a median factor of 10, and by up to 10⁵. The other 14 were off by a median factor of about 6,000, and by up to 10¹⁰ or more, nearly all too low, as were all 7 at attractive centres.", "barriers": "Missed. The cross-sections' own had a value for only 11, which missed by 0.02 eV on average, or as much as their size. Of the 16 classical barriers on the curves, 8 were under 0.1 eV, and the rest were 0.12 to 2.3 eV. So a high barrier or a small cross-section here doesn't show that the real capture is slow."}, "known_error": "A random sample, of 69 levels of 25 defects, was repeated in HSE06 in a cell about twice as large, at one k-point. In gaps over 2 eV the levels moved by 0.3% of the gap on average, the relaxation energies by 1.5% of their mean and the barriers by 5% of theirs. In narrower gaps those were 1.3%, 7% and 27%, the last mostly in a few cases. Cross-sections typically moved under twofold, but at worst by over 10⁵ (in Ge). By the later, fuller set of those repeats, about one in nine distances between the minima, and one in seven Huang–Rhys factors, moved by 10% or more. Searching 26 crossings in all coordinates changed their barriers by about 20% of their mean, and lowered 5 by over 0.1 eV. In a small cell, VASP's HSE06 repeated 172 sums of the two relaxation energies to 0.3% of their mean in the wider gaps, and to 0.5% in the narrower. In one more it ended in another electronic state, and was 55% higher. A barrier that rests on an extended curve is rough. Searching 61 defects again, with three times the random moves, found a lower state at 7 of their 183 stable charges (4%).", "definitions": "Q is the mass-weighted distance along the straight line from the higher charge's minimum (x = 0) to the lower's (x = 1). A charge's relaxation energy is its energy at the other's structure above its own minimum. Its phonon energy is from the cell's curvature along Q about that minimum, and its Huang–Rhys factor counts the phonons in its relaxation. A barrier on the curves is the least classical energy at which the two states meet, with the carrier at its band's edge. Tunnelling or a crossing off the line can make a real activation energy far lower, and a repulsive centre's field adds to it. Marcus's is (released − λ)²/4λ, for the mean relaxation energy λ, where the two are within twofold. A capture is inverted if it releases more than the final charge's relaxation energy. Light's energies are vertical ones, between the level and that band's edge. They're given where they lie in the gap and both charges keep the carrier on the defect, and don't show that it glows. A width is at half height, for a Gaussian. It takes one vibration along the line for all those in the cell, and so is narrower than they would give wherever soft and stiff ones both take part. A cross-section is for direct capture by many phonons alone, into one final structure, and is the coefficient over √(3kT/m), with the density-of-states mass. It leaves out capture through excited or hydrogen-like states, other vibrations, Auger capture and light, so a real one can be far larger. The carrier is taken to be in its band, though many oxides trap holes by themselves. A host's atom between the sites, with an empty site beside it, has sometimes just swung aside by about 1 Å, with its bonds whole. A small v is a vacancy.", "notes_with_values_in_HSE06_unless_they_name_another_method": ["Some of these results are doubtful; see the notes after them."], "band_gap_eV": {"HSE06": 5.59, "DD-r²SCAN": 6.65, "HISS": 6.62, "r²SCAN": 4.91}, "level_above_valence_band_eV": {"HSE06": 4.88, "DD-r²SCAN": 5.39, "HISS": 5.48, "r²SCAN": 4.22}, "distance_between_the_minima_u½Å": {"HSE06": 2.54, "DD-r²SCAN": 2.55, "HISS": 2.48, "r²SCAN": 2.58}, "longest_move_of_an_atom_Å": {"HSE06": 0.22, "DD-r²SCAN": 0.22, "HISS": 0.21, "r²SCAN": 0.23}, "part_of_each_relaxation_energy_from_ions_beyond_the_cell_eV": 0.2, "states": [{"charge": 1, "net_spin_μB": 0, "structure_in_HSE06": "One Sc lies on a 4-fold site of Al, with 4 N at 2.02 to 2.07 Å. One Ge lies on a 4-fold site of Al, with 4 N at 1.84 to 1.88 Å. Those two atoms are 3.18 Å apart.", "relaxation_energy_eV": {"HSE06": 1.45, "DD-r²SCAN": 1.53, "HISS": 1.53, "r²SCAN": 1.44}, "phonon_energy_meV": {"HSE06": 41, "DD-r²SCAN": 42, "HISS": 43, "r²SCAN": 40}, "Huang_Rhys_factor": {"HSE06": 33.0, "DD-r²SCAN": 34.0, "HISS": 33.0, "r²SCAN": 33.0}}, {"charge": 0, "net_spin_μB": 1, "structure_in_HSE06": "One Sc lies on a 4-fold site of Al, with 4 N at 2.04 to 2.10 Å. One Ge lies on a 4-fold site of Al, with 4 N at 1.89 to 1.97 Å. Those two atoms are 2.85 Å apart.", "relaxation_is_a_rough_one_from_an_extended_curve_in": "r²SCAN", "relaxation_energy_eV": {"HSE06": 0.98, "DD-r²SCAN": 1.14, "HISS": 1.05, "r²SCAN": 1.15}, "phonon_energy_meV": {"HSE06": 40, "DD-r²SCAN": 41, "HISS": 41, "r²SCAN": 39}, "Huang_Rhys_factor": {"HSE06": 21.0, "DD-r²SCAN": 25.0, "HISS": 22.0, "r²SCAN": 26.0}}], "electron_capture": {"reaction": "Ge_Al–Sc_Al(+1) + e⁻ → Ge_Al–Sc_Al(0)", "centre": "attractive", "energy_released_eV": {"HSE06": 0.72, "DD-r²SCAN": 1.26, "HISS": 1.13, "r²SCAN": 0.68}, "barrier_rests_on_an_extended_curve_in": "HSE06, DD-r²SCAN, HISS and r²SCAN", "barrier_on_the_curves_eV": {"HSE06": 0.05, "DD-r²SCAN": 0.0, "HISS": 0.0, "r²SCAN": 0.06}, "Marcus's_barrier_eV": {"HSE06": 0.05, "DD-r²SCAN": 0.0, "HISS": 0.0, "r²SCAN": 0.07}, "emitted_light_eV": {"DD-r²SCAN": 0.12, "HISS": 0.09}, "absorbed_light_that_frees_the_carrier_eV": {"HSE06": 2.17, "DD-r²SCAN": 2.79, "HISS": 2.66, "r²SCAN": 2.13}, "doubts_on_the_cross_section": "A value over 1.4e-13 cm² passes what s-wave scattering allows at 300 K, so it only shows that the capture is very fast.", "direct_multiphonon_cross_section_at_300_K_cm²": {"HSE06": 1.2e-13, "DD-r²SCAN": 6e-13, "HISS": 5.8e-13, "r²SCAN": 8e-14}, "its_range_among_the_hybrids_in_decades": 0.7, "in_HSE06": {"coupling_eV_per_u½Å": 0.087, "coupling_taken_at": "Ge_Al–Sc_Al(0)", "Sommerfeld_factor_at_300_K": 11.0, "coefficient_at_300_K_cm³_per_s": 2.6e-06, "cross_section_cm²": {"150 K": 2e-13, "450 K": 9.7e-14}, "its_activation_energy_near_300_K_eV": -0.02}}, "hole_capture": {"reaction": "Ge_Al–Sc_Al(0) + h⁺ → Ge_Al–Sc_Al(+1)", "centre": "neutral", "energy_released_eV": {"HSE06": 4.88, "DD-r²SCAN": 5.39, "HISS": 5.48, "r²SCAN": 4.22}, "barrier_on_the_curves_eV": {"HSE06": "over 2.5", "DD-r²SCAN": "over 2.5", "HISS": "over 2.5"}, "Marcus's_barrier_eV": {"HSE06": "over 2.5", "DD-r²SCAN": "over 2.5", "HISS": "over 2.5", "r²SCAN": 1.64}, "emitted_light_eV": {"HSE06": 3.43, "DD-r²SCAN": 3.86, "HISS": 3.95, "r²SCAN": 2.78}, "its_width_at_0_K_eV": {"HSE06": 0.63, "DD-r²SCAN": 0.65, "HISS": 0.66, "r²SCAN": 0.62}, "absorbed_light_that_frees_the_carrier_eV": {"DD-r²SCAN": 6.53, "HISS": 6.53}, "doubts_on_the_cross_section": "In HSE06 the capture releases over three times its relaxation energy, where one vibration gives far too little, and other routes usually take over.", "direct_multiphonon_cross_section_at_300_K_cm²": {"HSE06": "under 1e-24", "DD-r²SCAN": "under 1e-24", "HISS": "under 1e-24", "r²SCAN": "under 1e-24"}, "in_HSE06": {"coupling_eV_per_u½Å": 0.0045, "coupling_taken_at": "Ge_Al–Sc_Al(0)", "Sommerfeld_factor_at_300_K": 1.0}}, "agreement_between_methods": {"the_level_lies": {"in the gap's upper half": "HSE06, DD-r²SCAN, HISS and r²SCAN"}, "the_lower_barrier_on_the_curves_is": {"the electron's": "HSE06, DD-r²SCAN, HISS and r²SCAN"}, "the_electron's_capture_is": {"not inverted": "HSE06 and r²SCAN", "inverted": "DD-r²SCAN and HISS"}, "the_hole's_capture_is": {"inverted": "HSE06, DD-r²SCAN, HISS and r²SCAN"}, "range_of_λ_among_the_hybrids_as_percent_of_its_mean": 9}, "atoms_in_HSE06": {"orbital_that_takes_the_carrier": "By Löwdin's projections at x = 0.5 and one k-point, which can make like atoms differ, it has 29% on Sc1 (mostly d), 18% on Ge1 (mostly p), 7% on N3 (mostly p), 7% on Al3 (mostly p), 6% on N1 (mostly p) and 5% on N4 (mostly p), and 4% on the half of the atoms that is furthest from the defect.", "bonds_and_near_distances_that_change_most_Å_from_+1_to_0": ["Sc1–Ge1 3.18 → 2.85", "N2–Ge1 1.859 → 1.974", "N5–Sc1 2.022 → 2.101", "N8–Sc1 2.945 → 3.008", "Al1–N1 1.914 → 1.856", "Al2–N1 1.897 → 1.841", "N3–Ge1 1.873 → 1.927"], "columns": "atom | place at x = 0, in Å from the defect's middle | move to x = 1, in Å | moments at x = 0 and 1, in μB | Bader charges likewise", "nearest_atoms": ["Sc1 | -0.80 1.38 -0.04 | 0.05 -0.12 0.03 | 0.00 0.20 | 1.94 1.86", "Ge1 | 0.80 -1.38 0.04 | -0.17 0.13 0.05 | 0.00 0.22 | 2.12 1.68", "N1 | 0.91 0.35 -0.60 | 0.11 0.08 -0.11 | 0.00 0.10 | -2.09 -2.10", "N2 | 2.33 -2.26 -0.56 | -0.08 0.05 0.04 | 0.00 0.00 | -2.21 -2.25", "N3 | -0.76 -2.22 -0.56 | -0.04 -0.09 -0.07 | 0.00 0.10 | -2.21 -2.24", "N4 | 0.77 -1.34 1.91 | 0.03 -0.02 0.09 | 0.00 0.08 | -2.22 -2.24", "N5 | -0.79 3.31 -0.60 | 0.01 -0.05 0.02 | 0.00 0.01 | -2.33 -2.37", "N6 | -2.47 0.38 -0.60 | -0.02 0.00 -0.03 | 0.00 0.02 | -2.33 -2.37", "N7 | -0.79 1.35 2.03 | 0.01 0.01 0.05 | 0.00 0.02 | -2.34 -2.37", "N8 | -0.78 1.35 -2.98 | 0.00 -0.01 -0.03 | 0.00 0.00 | -2.48 -2.48", "Al1 | 0.80 0.43 -2.51 | 0.02 0.02 -0.04 | 0.00 0.01 | 2.48 2.49", "Al2 | 2.38 1.35 0.04 | 0.03 0.02 -0.01 | 0.00 0.01 | 2.48 2.48", "Al3 | -2.39 -1.36 0.04 | 0.06 0.01 0.00 | 0.00 0.06 | 2.48 2.48"]}, "curves_in_HSE06": {"columns": "x | Q in u½Å | the cell's energy in eV above its own minimum, of Ge_Al–Sc_Al(+1) | of Ge_Al–Sc_Al(0). Brackets mark a point that the curve leaves out, as one charge's electrons are changing their state there or before it, and a dash one that wasn't obtained.", "points": ["-1.42 | -3.60 | 2.602 | (3.420)", "-1.04 | -2.65 | 1.402 | (2.238)", "-0.69 | -1.74 | 0.602 | (1.442)", "-0.33 | -0.84 | 0.141 | (0.966)", "0.00 | 0.00 | 0.000 | (0.780)", "0.25 | 0.63 | 0.079 | 0.545", "0.50 | 1.27 | 0.316 | 0.266", "0.75 | 1.90 | 0.707 | 0.071", "1.00 | 2.54 | 1.250 | 0.000", "1.35 | 3.43 | 2.271 | 0.161", "1.68 | 4.26 | 3.453 | 0.613", "2.01 | 5.11 | 4.905 | 1.408", "2.36 | 5.99 | 6.657 | 2.606"]}, "host_crystal": {"primitive_cell_Å": ["3.1071 0.0000 0.0000", "-1.5536 2.6908 0.0000", "0.0000 0.0000 4.9789"], "supercell_matrix": [[-4, 0, 0], [1, -2, 2], [2, 5, 0]], "nearest_image_Å": 12.4, "means_over_directions_in_r²SCAN": {"optical_permittivity": 4.24, "static_permittivity": 8.23, "mean_longitudinal_optical_phonon_meV": 113}, "masses_of_one_band_and_valley_in_HSE06": {"electron": {"density_of_states": 0.3, "harmonic_mean": 0.3}, "hole": {"density_of_states": 1.6, "harmonic_mean": 0.64}}}, "notes_on_the_results": {"notes_with_values_in_HSE06_unless_they_name_another_method": ["Ge_Al–Sc_Al(0) is never the lowest charge (a negative U), by at least 0.28 eV: +1 and -1 are equal at 4.60 eV from the valence band's edge.", "In HSE06, DD-r²SCAN and HISS the carrier changes its orbital on the defect between the minima. The curves keep to one orbital, so barriers beyond that change are less sure."]}, "run_times": ["HSE06 relaxation and search for lower electronic states in our DFT code, 3 runs (160 atoms): 17 to 31 s each on one H100.", "HSE06 in our DFT code: both charges' relaxations, the points of both curves, and the searches for lower electronic states (160 atoms): 138 s on one H100.", "HSE06 relaxation of the perfect supercell, and band edges in the primitive cell, in our DFT code (160 atoms): 16 s on one H200.", "HSE06 electron–phonon couplings with the band edges in our DFT code (160 atoms): 78 s on one H100.", "DD-r²SCAN in our DFT code: both charges' relaxations, the points of both curves, and the searches for lower electronic states (160 atoms): 157 s on one H100.", "DD-r²SCAN relaxation of the perfect supercell, and band edges in the primitive cell, in our DFT code (160 atoms): 17 s on one H200.", "HISS in our DFT code: both charges' relaxations, the points of both curves, and the searches for lower electronic states (160 atoms): 217 s on one H100.", "HISS relaxation of the perfect supercell, and band edges in the primitive cell, in our DFT code (160 atoms): 34 s on one H200.", "r²SCAN in our DFT code: both charges' relaxations, the points of both curves, and the searches for lower electronic states (160 atoms): 549 s on 32 vCPUs (AMD EPYC 9755).", "r²SCAN relaxation of the perfect supercell, and band edges in the primitive cell, in our DFT code (160 atoms): 12 s on one H200."]}